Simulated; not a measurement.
{"material": "amorphous Ta₀.₇La₀.₃O₂.₂ on monolayer MoSe₂", "family": "amorphous insulators on monolayer channels", "design": {"channel": "MoSe2", "host": "Ta", "guest": "La", "share": 0.3, "nitrogen": 0}, "what": "one cell of amorphous Ta₀.₇La₀.₃O₂.₂", "formula": "La9Ta21O66", "method": "Quenched from the melt with the learned potential PET-MAD, which also gave the vibrations, and relaxed with its cell in r²SCAN (our DFT code). The gap with vibrations is from one snapshot, so its difference from the gap at rest is noisy. A gap is at Γ. It passes over one filled level for every 20 anions, and up to as many empty ones that are spread over fewer than ten atoms. The optical permittivity is from r²SCAN in VASP.", "check_against_measurements": {"summary": "This method failed its check, against 20 barriers for holes by photoemission on MoS₂ and WS₂ of one or more layers. A change of insulator was 1.31 eV off (root mean square), where 0.5 was allowed and predicting no change gives 1.28. The values were 1.0 eV off, and the worst, one each of TiO₂ and ZnO, 2.5 eV. Three changes of channel on silica were 0.95 eV off, against 0.57. Six conduction edges by internal photoemission were from 0.4 eV too low to 1.4 eV too high. These figures are from before hydrogen was tethered to the anions in the melt. The channel's gap, which the barrier for electrons subtracts, is unchecked, as are the density, the permittivity and the bonds.", "properties": {}}, "caveats": ["By our own rule, a cell is partly crystallised if its cations' strongest Bragg peak is over half a perfect crystal's. Glassy ones have 0.15 to 0.4 of it, and some lie between.", "The hybrid's gaps of these glasses can miss those of real films by about 2 eV either way. Silica's is 9.9 eV against a measured 8.9 (Afanas'ev and Stesmans, 2000)."], "quench_ps": 13.8, "partly_crystallised": false, "density_g_cm3": 6.981, "optical_permittivity_zz": 3.92, "gap_ev": {"r2scan": 3.96, "hse06": 5.025, "dielectric_dependent_pbe0": 5.841, "dielectric_dependent_pbe0_with_vibrations": 5.725}, "cations": {"La": {"anions_around": 7.556, "median_bond_angstrom": 2.514}, "Ta": {"anions_around": 5.571, "median_bond_angstrom": 1.948}}, "largest_force_left_ev_angstrom": 0.038, "structure_from_learned_potential": {"lattice_angstrom": [[11.334, 0.0, 0.0], [0.0, 11.334, 0.0], [0.0, 0.0, 11.334]], "sites_fractional": [["La", 0.3725, 0.0416, 0.4661], ["O", 0.3024, 0.4588, 0.219], ["O", 0.2667, 0.5944, 0.0407], ["O", 0.4383, 0.835, 0.4082], ["Ta", 0.8329, 0.4487, 0.12], ["Ta", 0.6021, 0.1402, 0.8723], ["Ta", 0.0409, 0.1535, 0.2467], ["Ta", 0.3439, 0.7346, 0.0408], ["O", 0.8717, 0.2134, 0.6347], ["O", 0.1962, 0.0364, 0.8728], ["O", 0.3166, 0.0416, 0.086], ["Ta", 0.3214, 0.4208, 0.0578], ["O", 0.0365, 0.5912, 0.5289], ["O", 0.1804, 0.574, 0.7437], ["O", 0.8149, 0.5871, 0.4084], ["Ta", 0.0263, 0.2391, 0.6632], ["Ta", 0.5156, 0.2956, 0.6373], ["O", 0.6673, 0.7574, 0.4551], ["La", 0.4533, 0.3676, 0.327], ["O", 0.6249, 0.6281, 0.8649], ["O", 0.2108, 0.6914, 0.3856], ["O", 0.7092, 0.5748, 0.1717], ["O", 0.9508, 0.64, 0.7487], ["O", 0.9872, 0.3796, 0.7853], ["O", 0.3768, 0.2937, 0.738], ["La", 0.0894, 0.7864, 0.8159], ["O", 0.9084, 0.8889, 0.7825], ["O", 0.5937, 0.0085, 0.462], ["Ta", 0.7278, 0.149, 0.1644], ["La", 0.8764, 0.8702, 0.1736], ["La", 0.7782, 0.1181, 0.4765], ["O", 0.4084, 0.2815, 0.1066], ["O", 0.8785, 0.9513, 0.5451], ["O", 0.9522, 0.4814, 0.2207], ["La", 0.7487, 0.4608, 0.8044], ["La", 0.4069, 0.5742, 0.7758], ["O", 0.5873, 0.1905, 0.2591], ["Ta", 0.3039, 0.1434, 0.7877], ["O", 0.6392, 0.4616, 0.3766], ["O", 0.0834, 0.1614, 0.0561], ["Ta", 0.3692, 0.6572, 0.4424], ["O", 0.3304, 0.0513, 0.6626], ["O", 0.0977, 0.988, 0.1993], ["O", 0.4321, 0.1185, 0.8906], ["O", 0.3674, 0.7462, 0.8782], ["O", 0.7255, 0.325, 0.1404], ["Ta", 0.6693, 0.6332, 0.3343], ["O", 0.4984, 0.6228, 0.3353], ["O", 0.9568, 0.1458, 0.8468], ["O", 0.7476, 0.0217, 0.2769], ["O", 0.7125, 0.0219, 0.8453], ["O", 0.3275, 0.4975, 0.4515], ["Ta", 0.0488, 0.2777, 0.9333], ["O", 0.6849, 0.7851, 0.2421], ["Ta", 0.8777, 0.0046, 0.8904], ["Ta", 0.0426, 0.5192, 0.6775], ["O", 0.4375, 0.4673, 0.9553], ["O", 0.5106, 0.7115, 0.0717], ["O", 0.1555, 0.2399, 0.7905], ["O", 0.4008, 0.682, 0.5961], ["O", 0.4325, 0.2579, 0.502], ["O", 0.0767, 0.3673, 0.5711], ["O", 0.1279, 0.2785, 0.2937], ["O", 0.8345, 0.4893, 0.6203], ["O", 0.673, 0.2834, 0.8774], ["Ta", 0.1675, 0.9932, 0.0322], ["O", 0.5597, 0.4487, 0.6879], ["Ta", 0.0446, 0.9584, 0.5093], ["La", 0.116, 0.4763, 0.3624], ["Ta", 0.1531, 0.8192, 0.2882], ["O", 0.1814, 0.3672, 0.9827], ["Ta", 0.7724, 0.4218, 0.4798], ["O", 0.0482, 0.7507, 0.1859], ["O", 0.9866, 0.0872, 0.3873], ["O", 0.8144, 0.0453, 0.0529], ["Ta", 0.5851, 0.8881, 0.3519], ["O", 0.669, 0.302, 0.5414], ["O", 0.5043, 0.9693, 0.2276], ["Ta", 0.4464, 0.1196, 0.1665], ["O", 0.0955, 0.1033, 0.5955], ["O", 0.8916, 0.2007, 0.2045], ["O", 0.0003, 0.93, 0.9867], ["O", 0.8026, 0.5499, 0.9846], ["O", 0.8717, 0.323, 0.4093], ["O", 0.5719, 0.1527, 0.7017], ["La", 0.8768, 0.7355, 0.5581], ["O", 0.2023, 0.8359, 0.9958], ["O", 0.9967, 0.8363, 0.3885], ["Ta", 0.6681, 0.6714, 0.0167], ["O", 0.2933, 0.8091, 0.1943], ["O", 0.193, 0.947, 0.412], ["O", 0.3592, 0.1592, 0.2984], ["O", 0.0808, 0.8413, 0.6199], ["O", 0.764, 0.7987, 0.0072], ["O", 0.5965, 0.1182, 0.0487], ["O", 0.9257, 0.3558, 0.0066]]}, "structure_after_r2scan": {"lattice_angstrom": [[11.01, -0.201, 0.244], [-0.201, 11.159, -0.144], [0.244, -0.144, 11.833]], "sites_fractional": [["La", 0.3636, 0.0445, 0.494], ["O", 0.297, 0.4693, 0.205], ["O", 0.265, 0.5777, 0.0119], ["O", 0.4319, 0.8304, 0.4039], ["Ta", 0.8446, 0.4457, 0.0908], ["Ta", 0.6046, 0.1639, 0.8923], ["Ta", 0.0388, 0.1536, 0.2587], ["Ta", 0.3404, 0.7253, 0.0292], ["O", 0.89, 0.1991, 0.623], ["O", 0.1792, 0.0764, 0.9093], ["O", 0.3137, 0.0407, 0.0931], ["Ta", 0.3296, 0.4046, 0.0574], ["O", 0.0301, 0.5982, 0.5171], ["O", 0.1875, 0.5973, 0.7346], ["O", 0.8188, 0.5927, 0.3815], ["Ta", 0.0441, 0.2523, 0.6398], ["Ta", 0.5227, 0.2987, 0.6401], ["O", 0.6721, 0.7632, 0.4249], ["La", 0.4294, 0.3644, 0.3312], ["O", 0.6287, 0.6294, 0.8728], ["O", 0.2127, 0.6949, 0.3812], ["O", 0.7044, 0.5582, 0.1534], ["O", 0.9461, 0.6372, 0.7297], ["O", 0.9695, 0.3988, 0.7312], ["O", 0.3659, 0.3185, 0.7362], ["La", 0.0857, 0.7889, 0.8057], ["O", 0.8958, 0.8732, 0.7939], ["O", 0.5817, 0.0095, 0.4632], ["Ta", 0.7257, 0.1466, 0.1764], ["La", 0.8769, 0.8632, 0.1866], ["La", 0.7804, 0.1164, 0.473], ["O", 0.4107, 0.2788, 0.134], ["O", 0.8755, 0.9526, 0.5527], ["O", 0.9542, 0.4772, 0.1948], ["La", 0.7683, 0.4796, 0.7898], ["La", 0.4069, 0.5647, 0.7831], ["O", 0.5896, 0.1895, 0.2695], ["Ta", 0.3, 0.177, 0.8085], ["O", 0.6447, 0.446, 0.355], ["O", 0.0646, 0.1533, 0.0855], ["Ta", 0.3689, 0.6578, 0.4455], ["O", 0.3297, 0.0679, 0.6985], ["O", 0.0923, 0.9814, 0.2071], ["O", 0.4285, 0.1627, 0.9064], ["O", 0.391, 0.7425, 0.8791], ["O", 0.7496, 0.3077, 0.1205], ["Ta", 0.6701, 0.6236, 0.3112], ["O", 0.498, 0.6078, 0.3413], ["O", 0.9326, 0.1179, 0.8896], ["O", 0.7408, 0.0008, 0.2927], ["O", 0.6967, 0.0261, 0.8654], ["O", 0.3067, 0.497, 0.439], ["Ta", 0.0502, 0.2304, 0.9431], ["O", 0.6781, 0.7697, 0.219], ["Ta", 0.845, 0.9639, 0.9161], ["Ta", 0.0586, 0.5296, 0.6563], ["O", 0.4546, 0.4504, 0.9618], ["O", 0.5051, 0.7002, 0.0704], ["O", 0.125, 0.2375, 0.7831], ["O", 0.4039, 0.6651, 0.5931], ["O", 0.432, 0.257, 0.5138], ["O", 0.1141, 0.3828, 0.5589], ["O", 0.1362, 0.2796, 0.2965], ["O", 0.7791, 0.5339, 0.595], ["O", 0.6951, 0.3019, 0.8903], ["Ta", 0.1597, 0.9826, 0.0434], ["O", 0.5664, 0.4517, 0.6943], ["Ta", 0.0459, 0.963, 0.512], ["La", 0.1015, 0.4859, 0.3492], ["Ta", 0.1552, 0.8178, 0.291], ["O", 0.2159, 0.3123, 0.9676], ["Ta", 0.7694, 0.4348, 0.4656], ["O", 0.0401, 0.7375, 0.2046], ["O", 0.9915, 0.086, 0.3975], ["O", 0.8062, 0.0319, 0.079], ["Ta", 0.5888, 0.8924, 0.3463], ["O", 0.675, 0.3042, 0.5376], ["O", 0.5105, 0.9612, 0.2198], ["Ta", 0.4416, 0.1097, 0.1794], ["O", 0.1253, 0.1143, 0.5753], ["O", 0.8773, 0.1976, 0.25], ["O", 0.9955, 0.9154, 0.9979], ["O", 0.8186, 0.5629, 0.9744], ["O", 0.9063, 0.3579, 0.4269], ["O", 0.5766, 0.1735, 0.7234], ["La", 0.8649, 0.7331, 0.5469], ["O", 0.2114, 0.8386, 0.975], ["O", 0.9957, 0.8367, 0.397], ["Ta", 0.6699, 0.6708, 0.0167], ["O", 0.2811, 0.8081, 0.1754], ["O", 0.197, 0.9459, 0.4096], ["O", 0.3572, 0.1408, 0.3149], ["O", 0.0891, 0.8576, 0.6234], ["O", 0.7633, 0.8128, 0.9981], ["O", 0.5926, 0.1297, 0.0579], ["O", 0.9549, 0.3598, 0.9819]]}, "run_times": ["r²SCAN and HSE06 on the channel in our DFT code, 2 runs (3 to 12 atoms): 10 to 58 s each on 16 vCPUs (AMD EPYC).", "melt, quench and vibrations of the glass with PET-MAD, 6 runs (96 atoms): 793 to 2,011 s each on 4 vCPUs (AMD EPYC, Intel Xeon).", "r²SCAN relaxation of the glass in our DFT code, 6 runs (96 atoms): 142 to 574 s each on 16 vCPUs (AMD EPYC, Intel Xeon).", "levels of the glass in our DFT code, once with HSE06 and twice with dielectric-dependent PBE0, 6 runs (96 atoms): 222 to 411 s each on 16 vCPUs (AMD EPYC, Intel Xeon).", "melt and quench of the film with PET-MAD, 16 runs (127 atoms): 1,519 to 6,025 s each on 4 vCPUs (AMD EPYC).", "relaxation of the sheet on the film with PET-MAD and D3, 16 runs (163 atoms): 392 to 1,162 s each on 4 vCPUs (AMD EPYC).", "r²SCAN+rVV10 relaxation of the stack in our DFT code, 16 runs (163 atoms): 99 to 319 s each on 16 vCPUs (AMD EPYC, Intel Xeon)."]}